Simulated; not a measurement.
{"formula": "YTiO3", "space_group": "Pnma", "property": "relaxed structure and ground state", "method": {"name": "r²SCAN+rVV10", "program": "dft", "in_general": "The crystal is relaxed with density functional theory in a plane-wave PAW code, using r²SCAN+rVV10, with spin. That is r²SCAN, a meta-GGA functional, with the nonlocal rVV10 term for dispersion forces. DFT starts from a learned potential's guess (PET-MAD or PET-OMat) where that lies near the starting structure, and from the starting structure too where the guess goes far. A few collinear magnetic orders are tried wherever a moment survives, and the relaxation keeps the starting symmetry unless such an order lowers it. All this is at 0 K, for perfectly ordered crystals, without zero-point energy, spin–orbit coupling or a Hubbard U."}, "structure": {"cell": {"a": 5.701, "b": 7.571, "c": 5.288}, "sites": [["Y", "4c", 0.0755, 0.25, 0.4758], ["Ti", "4a", 0, 0, 0], ["O", "4c", 0.4569, 0.25, 0.6226], ["O", "8d", 0.1927, 0.5571, 0.6897]], "relaxed_in": "r²SCAN+rVV10", "starting_structure": "a measured one from the Crystallography Open Database", "before_relaxation": {"space_group": "Pnma", "cell": {"a": 5.689, "b": 7.609, "c": 5.335}, "sites": [["Y", "4c", 0.0734, 0.25, 0.4789], ["Ti", "4a", 0, 0, 0], ["O", "4c", 0.4575, 0.25, 0.6209], ["O", "8d", 0.1906, 0.5582, 0.6903]]}}, "values": {"volume_Å3_per_atom": 11.41, "density_g_per_cm3": 5.38, "formation_energy_eV_per_atom": -3.599, "cohesive_energy_eV_per_atom": 7.16, "band_gap_eV": 0.11, "least_direct_gap_eV": 0.28, "magnetic_order": "ferromagnetic", "net_spin_moment_μB_per_formula_unit": 1.0, "largest_atomic_spin_moment_μB": 0.64}, "measured": ["Measured at 293 K: a = 5.689 Å, b = 7.609 Å and c = 5.335 Å (Hester et al., Acta Crystallographica B, 1997; COD 2101923). The relaxed volume is 1.2% smaller. In the measured cell, the relaxed fractional coordinates put every atom within 0.02 Å of its measured place."], "notes_on_the_results": {"notes": ["Relaxed YTiO₃: space group Pnma, 20 atoms in the primitive cell, 11.41 Å³ per atom, 5.38 g/cm³", "Neighbours: Y has 8 O at 2.23 to 2.67 Å [1 more O at 3.24 Å]. Ti has 6 O (4 at 2.02 and 2 at 2.06 Å) [TiO₆ octahedron, angles 86 to 94°]. O1 has 2 Ti at 2.02 Å (140° apart) and 2 Y at 2.23 and 2.31 Å. O2 has 2 Ti at 2.02 and 2.06 Å (144° apart) and 3 Y (1 at 2.29, 1 at 2.48 and 1 at 2.67 Å). The shortest Y–Ti distance is 3.08 Å, Y–Y 3.72 Å and Ti–Ti 3.79 Å.", "Formation energy: −3.599 eV per atom, from hcp Y (space group P6_3/mmc, ferromagnetic in r²SCAN+rVV10, unlike the real metal; the moments lower it by about 40 meV per atom), ω-Ti (space group P6/mmm, lower in r²SCAN+rVV10 than its usual form) and O₂ molecules.", "Magnetism: ferromagnetic, with a net moment of 1.00 μB per formula unit (μ₀M = 0.204 T). The pairs that O bridges at over 140° are Ti–O–Ti at 3.89 Å (144°). The moments within atomic spheres, whose radii are about 0.4 of each atom's shortest bond and so grow with it, are Ti 0.64 μB.", "This is the lowest state found from 18 collinear starts. On the structure relaxed from parallel spins, rougher runs with fewer k-points give the states these energies in meV per Ti, by the share of Ti–Ti pairs that are opposed: parallel, 0; half at 3.79 Å, none at 3.89 Å and none at 5.29 Å, +4.8; all at 3.79 Å, none at 3.89 Å and none at 5.29 Å, +10.5; none at 3.79 Å, half at 3.89 Å and all at 5.29 Å, +18.8; none at 3.79 Å, all at 3.89 Å and none at 5.29 Å, +43. With each relaxed and with the full k-points, the best other state of short period lies 10.4 meV per Ti higher. An order that turns over less often, as with two layers up and two down, or unevenly, as with one spin in four, lies closer to parallel spins, at +5.0 meV per Ti with the full k-points, but isn't counted as the best other state. The list leaves out further states, from +19.6 up.", "Band gap (r²SCAN+rVV10): 0.11 eV, indirect, from a point near k = (0.43, 0.47, 0) to Γ. Both edges belong to the majority spin. The least direct gap within one spin is 0.28 eV, at a point near k = (0, 0.17, 0). Here k is in the reciprocal axes of the conventional cell."]}, "run_times": {"this_calculation": ["r²SCAN+rVV10 single point, 3 runs (20 atoms): from 8 s (72 k-points, light settings) to 33 s (36 k-points, spin-polarised) on 4 vCPUs (AMD EPYC), summing to 64 s.", "r²SCAN+rVV10 single point, 23 runs (spin-polarised): from 9 s (20 atoms, 72 k-points, light settings) to 2.5 min (40 atoms, 100 k-points) on 16 vCPUs, summing to 12 min.", "r²SCAN+rVV10 relaxation, 2 runs (20 atoms, spin-polarised): 90 s (180 k-points, 7 steps) and 2.1 min (200 k-points, 6 steps) on 16 vCPUs.", "r²SCAN+rVV10 single point with band energies, 3 runs (20 atoms, 200 k-points, spin-polarised): from 42 s (bands at 117 k-points) to 59 s (bands at 19 k-points) on 16 vCPUs, summing to 2.5 min.", "Together these used 4.8 vCPU-hours."]}}